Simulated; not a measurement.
{"formula": "Si", "space_group": "Fd-3m", "property": "point defect", "of": {"defect": "Na on Si's site"}, "method": {"name": "DD-RSH-CAM supercell at one k-point, with the atoms relaxed from where r²SCAN left them after a search in PBEsol, and corrected for its size, with r²SCAN's changes of energy in a larger supercell of 128 atoms", "program": "VASP 6.6.1, with our DFT code for the band gap and the permittivities, our DFT code for the step to the valence-band top, and pydefect 0.10.1 for the correction", "known_error": "This sort of defect wasn't checked systematically, but donors' levels deeper than 0.1 eV were 0.4 eV from measured ones on average, and anion vacancies' 0.2 eV; those tests had no larger supercell and no relaxation in the hybrid. This method failed a later check on impurities in Si. It missed 2 of 9 measured levels, and we allowed at most a fifth. With each missed one put at a band edge, it was off by 11% of the gap on average, and a guess of mid-gap by 25%. That leaves out 24 more, which it hadn't settled or hadn't been run for. Any check of this hybrid's levels against measurement, here or in the notes, used r²SCAN's step from the supercell's highest filled level to the valence-band top. None was repeated with the hybrid's own step, which is used here. That step is calculated in our DFT code, and is taken to be the same in VASP."}, "notes": ["Only the nearest neighbours are listed, so longer bonds may be left out."], "caution": "Some of these results are doubtful; see the notes after them.", "values": {"host_band_gap_eV": 1.08, "stable_charges": null, "transition_levels": [{"charges": "+1/0", "above_valence_band_eV": 0.42, "below_conduction_band_eV": 0.66}, {"charges": "0/-2", "above_valence_band_eV": null, "below_conduction_band_eV": null}], "capture_of_a_carrier": {"charge_before": 1, "captures": "electron", "zero_phonon_line_eV": 0.66, "relaxation_energy_eV": 0.05, "mean_phonon_energy_meV": null, "huang_rhys_factor": null, "classical_barrier_to_nonradiative_capture_eV": null, "emission_peak_if_radiative_eV": 0.61, "emission_width_at_300_K_eV": 0.12}}, "measured": ["Measured on Si (Fd-3m): defect level below the conduction band 0.0315 eV (for Na, donor, electrical)."], "structure": {"origin_choice": 2, "cell": {"a": 5.444}, "sites": [["Si", "8a", 0.125, 0.125, 0.125]], "relaxed_in": "r²SCAN", "starting_structure": "a measured one from the Crystallography Open Database"}, "ground_state": {"method": "r²SCAN", "program": "our DFT code", "energy_above_hull_meV_per_atom": 0, "magnetic_order": "none"}, "notes_on_the_results": {"notes": ["Charges from +1 to −3 were calculated, in a supercell of 54 atoms whose images lie 11.5 Å apart. There, at one mean-value k-point, away from Γ, VASP relaxed 18 defect structures with PBEsol, and then, with r²SCAN, the best at each charge that the defect held. A relaxation stops, often at its first step in the second functional, once it is predicted to gain under 4 meV more in the first or 8 meV in the second, and that gain is counted. One that runs out of steps may have up to 50 meV left. The size correction (after Kumagai and Oba) uses a static permittivity of 11.7.", "VASP then relaxed the perfect cell and five of the defect's structures in DD-RSH-CAM, on the same lattice. The perfect cell's atoms hardly moved. The valence-band top is the perfect cell's highest level, moved by DD-RSH-CAM's own step from its k-point to the true top, and the gap of 1.1 eV is DD-RSH-CAM's by our DFT code. The step from the perfect cell's highest filled level to the valence-band top is 0.21 eV, by two DD-RSH-CAM runs in our DFT code on r²SCAN's structures: the perfect supercell at its one k-point, and the crystal's own cell on a k-mesh. Having only one k-point shifts that level, usually downwards through the exact exchange, and counting the step from it cancels that error. DD-RSH-CAM's share of exact exchange falls from 100% at short range to 8% at long range, which is the inverse of the crystal's electronic permittivity, and is half way between at 0.4 Å.", "At a charge of −1 it was run only without spin, between two states that have spin. So a lower state there may have been missed, and the level that skips it isn't settled.", "With r²SCAN, VASP also relaxed the states that are stable or nearly so in a larger supercell, of 128 atoms whose images lie 15.4 Å apart, and corrected them likewise. That changed their energies by +0.32 eV at +1, +0.19 eV at 0, +0.32 eV at −1 and +0.03 eV at −2. DD-RSH-CAM wasn't run in that cell, and its energies at those charges are given the same changes. A still larger cell might move a level by up to as much again, either way.", "As the Fermi level rises through the gap, the defect's charge seems to go from +1 to 0, then −2. (+1/0) lies 0.42 eV above the valence-band top and 0.66 eV below the conduction-band bottom. (0/−2) isn't settled, and came out 0.93 eV above the valence-band top and 0.15 eV below the conduction-band bottom. It takes more than one electron at once, but there the charge −1 lies 0.01 eV higher, so near that a negative U isn't shown.", "Counting from the valence-band top, the study from r²SCAN's energies, in HSE06's gap of 1.1 eV, has (+1/0) at 0.48 eV; (0/−1) at 1.01 eV; (−1/−2) at 1.05 eV. That puts (+1/0) 0.67 eV, (0/−1) 0.14 eV and (−1/−2) 0.10 eV below HSE06's conduction-band bottom.", "At a charge of −2, with one unpaired electron and 43% of the atoms' spin on one Si, it has 7 Si at 2.67 to 3.23 Å, where Si had 4 Si at 2.36 Å, and lies 1.1 Å off the site, and one Si atom has moved 1.4 Å away from the defect's site. At a charge of 0, with one unpaired electron and 58% of the atoms' spin on three Si, it has 6 Si at 2.67 to 3.20 Å, where Si had 4 Si at 2.36 Å, and lies 1.0 Å off the site, and one Si atom has moved 1.0 Å away from the defect's site. At a charge of +1, it has 4 Si at 2.66 to 2.87 Å, where Si had 4 Si at 2.36 Å, and lies 0.9 Å off the site, and 2 Si atoms have moved 0.7 Å away from the defect's site.", "The defect's own relaxation in DD-RSH-CAM gained 0.01 eV at +1, 0.02 eV at 0, 0.01 eV at −1, 0.01 eV at −2 and 0.01 eV at −3.", "At a charge of +1 the defect can capture an electron from the conduction-band bottom, which frees 0.66 eV. The atoms then move, by 3.0 amu^½ Å in mass-weighted distance, and give 0.05 eV to phonons, so the emission peaks at 0.61 eV. They relax too little within the cell for the phonons' energy to be told from noise, but by a classical estimate the band is 0.12 eV wide at half its height at 300 K. As it came, that energy is 50 meV, for a Huang–Rhys factor of 1.0, which is only for information. The two states' parabolas cross 1.9 eV up, which is the classical barrier to capture without light. Any error in DD-RSH-CAM's gap passes into these energies. With so little relaxation the barrier can't be told from noise either. This hybrid's light wasn't checked against measurement.", "That near the conduction-band bottom, and at so high a charge, (0/−2) may not lie in the gap at all, given the error of the correction for the cell's size.", "In r²SCAN another spin lay about as low at a charge of +1 and −1. The hybrid wasn't run with that spin, so such a charge may be more stable than it seems here.", "This defect has no settled list of stable charges in HSE06 or DD-RSH-CAM, so the functionals aren't compared on those, or on whether it has donor or acceptor levels. The one level that can be compared is (+1/0): r²SCAN, HSE06 and DD-RSH-CAM put it 42%, 36% and 39% of the way up their gaps, and differ by 6% of the gap. Levels that aren't settled in HSE06 or DD-RSH-CAM are left out of this comparison, and the functionals may differ more on those. These results aren't independent: each hybrid starts from r²SCAN's structures and spins and tries no other charge, and r²SCAN takes HSE06's band edges.", "The remaining notes are on the crystal's structure and ground state.", "At its size, the gap in r²SCAN is typically 20 to 40% too narrow, by our tests, and can be under half the real one."]}, "run_times": {"this_property": ["Our DFT code, r²SCAN DFPT permittivity and Born charges with their ground state (2 atoms, 7×7×7 k-mesh, 12×12×12 k-mesh for the density and further k-points of its own for the field's response): 10 s on 4 vCPUs (Intel Xeon).", "Our DFT code, RPA@r²SCAN dielectric matrix at one q-point with its ground state (2 atoms, 2×2×2 k-mesh, 362 empty bands, 150 eV screening cutoff): 2 s on 4 vCPUs (Intel Xeon).", "Our DFT code, DD-RSH-CAM single point (2 atoms, 7×7×7 k-mesh): 3 s on 16 vCPUs (Intel Xeon).", "Our DFT code, DD-RSH-CAM's screened stand-in single point with band energies (2 atoms, 7×7×7 k-mesh, bands at 3 k-points): 5 s on 16 vCPUs (Intel Xeon).", "Our DFT code, r²SCAN single point (2 atoms, 6×6×6 k-mesh): 5 s on 4 vCPUs (Intel Xeon).", "Our DFT code, HSE06 single point with band energies (2 atoms, 7×7×7 k-mesh, bands at 3 k-points): 4 s on 16 vCPUs (Intel Xeon).", "Our DFT code, r²SCAN single point with band energies (2 atoms, 432 k-points, bands at 4 k-points): 5 s on 4 vCPUs (Intel Xeon).", "Our DFT code, r²SCAN DFPT Γ-point phonons, permittivity and Born charges with their ground state (2 atoms, 7×7×7 k-mesh, 12×12×12 k-mesh for the density and further k-points of its own for the field's response): 14 s on 4 vCPUs (Intel Xeon).", "pydefect, finite-size charge corrections, 29 runs: 2 s each on 4 vCPUs (Intel Xeon), summing to 58 s.", "Our DFT code, DD-RSH-CAM single point of the perfect supercell for the step to the valence-band top (54 atoms, 1 k-point): 14 s on 16 vCPUs (Intel Xeon).", "Our DFT code, DD-RSH-CAM single point with band edges for the step to the valence-band top (2 atoms, 576 k-points): 33 s on 16 vCPUs (Intel Xeon).", "Its runs, timed or not, include those on the perfect crystal, and the semilocal search for the defect's structures."]}}